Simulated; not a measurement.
{"title": "On CoCl₂(10-14), CF₃COOH hands one CF₃COO to one Co atom, and leaves with one of the surface's halogen atoms", "sort": "barrier of a ligand exchange", "process": "A model of a step in thermal atomic layer etching. Materials and reagents are varied systematically, so this pair needn't be a known or workable etch.", "equation": "Cl* + CF₃COOH → CF₃COO* + HCl", "notation": "A star marks what is bound to the surface. Each gas is the one written molecule, though some would condense or form dimers, as those of Al and Ga do strongly.", "surface": "CoCl₂(10-14). The reacting atom is one of the top Co atoms, chosen for its low coordination. It starts with 5 Cl as neighbours, of which no Cl is terminal. Only paths that hand the ligand to that atom were searched.", "series": [{"series": "On chlorides, heavier halides and chlorinated surfaces, CF₃COOH hands one CF₃COO to a metal atom, and leaves with one of the surface's halogen atoms", "what_changes": "the surface", "here": "CoCl₂(10-14)"}, {"series": "On the (10-14) face of a dichloride of the CdCl₂ type, CF₃COOH hands one CF₃COO to a metal atom, and leaves with one of the surface's halogen atoms", "what_changes": "the compound", "here": "CoCl₂"}, {"series": "On CoCl₂(10-14), HL hands one L to one Co atom, and leaves with one of the surface's halogen atoms", "what_changes": "the ligand L", "here": "CF₃COO"}], "method": {"slab": "The slab was cut from the crystal, at r²SCAN+rVV10's lattice, as a stoichiometric and nonpolar one whose ending the learned potential PET-MAD chose. Both its sides were relaxed in r²SCAN+rVV10 before its lowest atoms were held. Its ions start in high spin, all parallel. The searches for lower electronic states keep that order, and no Hubbard U is used. For this record DFT relaxed all but the 18 held atoms of the slab's 72 (Co₂₄Cl₄₈), in a periodic cell of 12.70 by 12.70 Å at 67° (1.49 nm²) that is 27.5 Å high.", "dft": "Plane-wave PAW DFT, with a cutoff of 570 eV (around which the plane waves fade out), the Γ point alone, Gaussian smearing of 0.02 eV and a dipole correction. Each gas is one molecule in a box, at the same cutoff. Structures were converged on r²SCAN+rVV10's own forces, to 0.03 eV/Å unless a doubt says otherwise, by our optimiser, in which a learned potential only chooses the next point. Each energy is then a single point with a search for lower electronic states, magnetic ones included. The values in HSE06-D3(BJ), rev-vdW-DF2, RPBE and ωB97M-V are such single points on r²SCAN+rVV10's structures, and not those methods' own minima or saddles. RPBE has no dispersion term, so can put a state that dispersion binds, as it does a large adsorbed molecule, far too high.", "search": "Paths were searched with the potential PET-MAD (PET-MAD-S 1.6, learned from r²SCAN without spin), with D3(BJ) added. From 32 choices of reacting atoms it relaxed 218 poses with the bonds half made, tried to climb from 34 of them to saddles, and drove the bonds from 20 other starts, and found 24 paths, repeats included. The choices were of these sorts: H goes to a bridging Cl of the same Co atom; H goes to a bridging Cl that isn't bonded to that Co atom. 2 of the lowest paths were then tried in DFT. The record gives one that runs downhill from the gas if there is one, and otherwise the lowest, preferring those without side reactions. Each saddle has a negative curvature in DFT, and was followed down on both sides. A lower path, or another reaction altogether, may exist. Any barrier between the gas and the path's start wasn't searched for in DFT. Where a path's products lie above its saddle, it was ranked mostly by their energy in the potential. That potential was shown Mg in place of Co, and Zn for the reacting atom. The potential also searched for deeper bound states, from about 30 starts in which the ligand had already passed. In r²SCAN+rVV10, none had a rise to the products over 0.1 eV above the path's largest.", "zero_point_terms": "They are harmonic, from the vibrations of 15 atoms at and around the reacting bonds, with all the others held.", "warnings": "The optimiser's points go through the program's interface for dynamics, which can warn of a trajectory's energy whenever the search jumps to an unrelated structure. A real change of electronic state at a given structure shows against its single point, and is then listed as a doubt."}, "known_errors": ["This sort missed our check against the temperatures at which chlorosilanes begin to exchange Cl for F on fluoride powders, which tests only an order. Over 14 cases, the path's highest point over the free reagent in r²SCAN+rVV10 put 16 of 22 like pairs (73%) in the measured order, where the mark was 75% and chance gives 50%. No other reagent or sort of surface was tested. Si(CH₃)₄, which doesn't react, lay above SiCl₄ on 5 of the 5 fluorides that have both values, where the mark was 5 of 6. No single step's measured barrier was found.", "A search with twice the effort and another seed led DFT to a highest saddle or a product over 0.1 eV lower in 8 of 28 repeated cases (by up to 1.19 eV), and to another sort of outcome in 3. On bare oxides alone, it found a lower one in 4 of 7. A finer k-mesh changed 14 cases' energies by 0.003 eV on average (0.4% of their mean size), and by at most 0.01.", "Molecules and crystals passed our check of the changes between like cases, against measured or tabulated enthalpies, which include the vibrations that these energies lack. r²SCAN+rVV10's mean errors, with their shares of the enthalpies' mean size, were 0.17 eV (5%) for 19 sublimations of halides, 0.10 eV (9%) for 13 gaseous dimers and adducts, 0.31 eV (33%) for 9 gas reactions that each exchange two to four F for Cl (half of it from InF₃ alone) and 0.33 eV (35%) for 4 reactions that form gaseous acetylacetonates. In the first two groups its values mostly lie above the enthalpies. On r²SCAN+rVV10's structures the four shares were 4, 8, 50 and 52% in HSE06-D3(BJ); 11, 10, 39 and 46% in rev-vdW-DF2; 43, 42, 41 and 53% in RPBE; 4, 5, 35 and 24% in ωB97M-V.", "Energies are electronic ones, extrapolated to no smearing, with no zero-point, thermal or entropy terms and no spin–orbit coupling. They hold for this slab and coverage, and the slab's size wasn't varied for this case."], "doubts": ["Some of these results are doubtful; see the notes after them."], "reacting_bonds": {"site_and_mechanism": "H goes to a bridging Cl of the same Co atom", "bonds_to_form": ["O80–Co15", "H73–Cl62"], "bonds_to_break": ["H73–O74"], "bonds_free_to_break_or_stay": ["Cl62–Co15"]}, "outcome": "One saddle was found on the path. The step's largest rise is from the path's start to the products apart.", "values": [{"quantity": "barrier", "definition": "The energy of the saddle less that of the path's start.", "eV": {"r²SCAN+rVV10": 0.86, "HSE06-D3(BJ)": 0.97, "rev-vdW-DF2": 0.84, "RPBE": 1.05, "ωB97M-V": 0.93}, "agreement": "The slab's 4 methods with dispersion span 0.13 eV, or 15% of r²SCAN+rVV10's value.", "zero_point_term_to_add_eV": {"r²SCAN+rVV10": -0.12}}, {"quantity": "saddle's energy from the gas", "definition": "The energy of the saddle less that of the reactants apart. It's negative where the saddle lies below the gas's level.", "eV": {"r²SCAN+rVV10": -0.02, "HSE06-D3(BJ)": 0.19, "rev-vdW-DF2": 0.13, "RPBE": 0.9, "ωB97M-V": 0.08}, "agreement": "The slab's 4 methods with dispersion lie on both sides of zero, and span 0.21 eV.", "zero_point_term_to_add_eV": {"r²SCAN+rVV10": -0.09}}, {"quantity": "reverse barrier", "definition": "The energy of the saddle less that of the path's end.", "eV": {"r²SCAN+rVV10": 0.08, "HSE06-D3(BJ)": 0.09, "rev-vdW-DF2": 0.07, "RPBE": 0.14, "ωB97M-V": 0.17}, "agreement": "The slab's 4 methods with dispersion span 0.10 eV.", "zero_point_term_to_add_eV": {"r²SCAN+rVV10": -0.01}}, {"quantity": "largest rise", "definition": "Each method's own largest rise from one state to a later one, between the reactants and the products, among the states that it calculated. In r²SCAN+rVV10 it's from the path's start to the products apart.", "eV": {"r²SCAN+rVV10": 1.13, "HSE06-D3(BJ)": 1.17, "rev-vdW-DF2": 0.96, "RPBE": 1.05, "ωB97M-V": 1.19}, "agreement": "The slab's 4 methods with dispersion span 0.23 eV, or 20% of r²SCAN+rVV10's value.", "zero_point_term_to_add_eV": {"r²SCAN+rVV10": -0.16}}, {"quantity": "adsorption energy", "definition": "The energy of the path's start less that of the reactants apart. It's negative where the gas binds, before it reacts. Only places near the reacting sites were searched.", "eV": {"r²SCAN+rVV10": -0.87, "HSE06-D3(BJ)": -0.78, "rev-vdW-DF2": -0.71, "RPBE": -0.16, "ωB97M-V": -0.85}, "agreement": "The slab's 4 methods with dispersion agree on the sign, and span 0.16 eV, or 18% of r²SCAN+rVV10's value. RPBE, without dispersion, has the same sign as r²SCAN+rVV10.", "zero_point_term_to_add_eV": {"r²SCAN+rVV10": 0.03}}, {"quantity": "reaction energy", "definition": "The energy of the products apart less that of the reactants apart. It's negative where the step releases energy. The surface after was relaxed from this path's end, and may not be in its lowest form.", "eV": {"r²SCAN+rVV10": 0.25, "HSE06-D3(BJ)": 0.39, "rev-vdW-DF2": 0.25, "RPBE": 0.46, "ωB97M-V": 0.34}, "agreement": "The slab's 4 methods with dispersion agree on the sign, and span 0.14 eV, or 56% of r²SCAN+rVV10's value. RPBE, without dispersion, has the same sign as r²SCAN+rVV10.", "zero_point_term_to_add_eV": {"r²SCAN+rVV10": -0.13}}, {"quantity": "reaction energy before anything leaves", "definition": "The energy of the path's end less that of the reactants apart.", "eV": {"r²SCAN+rVV10": -0.1, "HSE06-D3(BJ)": 0.1, "rev-vdW-DF2": 0.06, "RPBE": 0.76, "ωB97M-V": -0.09}, "agreement": "The slab's 4 methods with dispersion disagree on the sign, and span 0.20 eV. RPBE, without dispersion, has the opposite sign to r²SCAN+rVV10.", "zero_point_term_to_add_eV": {"r²SCAN+rVV10": -0.08}}, {"quantity": "desorption energy of what leaves", "definition": "The energy of the products apart less that of the path's end. It includes the surface's relaxation afterwards, and no barrier to it was searched for.", "eV": {"r²SCAN+rVV10": 0.35, "HSE06-D3(BJ)": 0.3, "rev-vdW-DF2": 0.19, "RPBE": -0.3, "ωB97M-V": 0.43}, "agreement": "The slab's 4 methods with dispersion agree on the sign, and span 0.24 eV, or 69% of r²SCAN+rVV10's value. RPBE, without dispersion, has the opposite sign to r²SCAN+rVV10.", "zero_point_term_to_add_eV": {"r²SCAN+rVV10": -0.05}}, {"quantity": "reaction energy once the surface has settled", "definition": "The same equation's energy, with the surface after in the lowest form that a separate search found for the ligand on that atom. It was relaxed by DFT, at a cutoff of 570 eV throughout, and no path to it was calculated. This record's doubts don't cover that form. r²SCAN+rVV10 chose that product, and in RPBE the path's own is lower.", "eV": {"r²SCAN+rVV10": 0.13, "rev-vdW-DF2": 0.24, "RPBE": 0.86, "ωB97M-V": 0.19}, "agreement": "The slab's 3 methods with dispersion agree on the sign, and span 0.11 eV, or 85% of r²SCAN+rVV10's value. RPBE, without dispersion, has the same sign as r²SCAN+rVV10."}], "rate_constants": {"about": "log₁₀ of rates in s⁻¹ over one saddle at one site, by harmonic transition-state theory. Each takes its method's energies, and r²SCAN+rVV10's quantum vibrations of the atoms that the zero-point terms cover, with those under 50 cm⁻¹ raised to that. The spread is that of the methods with dispersion. It isn't the whole error, since tunnelling, other paths, anharmonic motion and the other atoms' entropy are left out. None is given where a barrier is too low for the theory, or from a molecule that the method binds by under 3kT. They haven't been checked against measurements, and aren't rates of growth or etching.", "tables": [{"of": "From the gas over the saddle. It's for a free site and an ideal gas at 1 Torr, and holds while adsorbed molecules mostly desorb again. None is given where they would mostly fill the site. The products lie above this saddle, so the whole step can be far slower.", "rates": [{"celsius": 150, "log10_per_second": {"r²SCAN+rVV10": 0.5, "HSE06-D3(BJ)": -2.0, "rev-vdW-DF2": -1.3, "RPBE": -10.4, "ωB97M-V": -0.7}, "spread_in_decades": 2.5}, {"celsius": 250, "log10_per_second": {"r²SCAN+rVV10": 0.3, "HSE06-D3(BJ)": -1.6, "rev-vdW-DF2": -1.1, "RPBE": -8.5, "ωB97M-V": -0.6}, "spread_in_decades": 1.9}, {"celsius": 350, "log10_per_second": {"r²SCAN+rVV10": 0.3, "HSE06-D3(BJ)": -1.4, "rev-vdW-DF2": -0.9, "RPBE": -7.1, "ωB97M-V": -0.5}, "spread_in_decades": 1.7}]}, {"of": "From the path's start over the saddle. The molecule can desorb instead, so this doesn't rank gases by how readily they react. The products lie above this saddle, so the whole step can be far slower.", "rates": [{"celsius": 150, "log10_per_second": {"r²SCAN+rVV10": 3.5, "HSE06-D3(BJ)": 2.2, "rev-vdW-DF2": 3.7, "RPBE": 1.2, "ωB97M-V": 2.7}, "spread_in_decades": 1.5}, {"celsius": 250, "log10_per_second": {"r²SCAN+rVV10": 5.2, "HSE06-D3(BJ)": 4.1, "rev-vdW-DF2": 5.4, "RPBE": null, "ωB97M-V": 4.5}, "spread_in_decades": 1.3}, {"celsius": 350, "log10_per_second": {"r²SCAN+rVV10": 6.4, "HSE06-D3(BJ)": 5.5, "rev-vdW-DF2": 6.5, "RPBE": null, "ωB97M-V": 5.8}, "spread_in_decades": 1.0}]}, {"of": "Backwards from the path's end over the saddle. The molecule can desorb instead, so this doesn't rank gases by how readily they react.", "rates": [{"celsius": 150, "log10_per_second": {"r²SCAN+rVV10": 11.3, "HSE06-D3(BJ)": 11.1, "rev-vdW-DF2": 11.4, "RPBE": null, "ωB97M-V": 10.2}, "spread_in_decades": 1.2}, {"celsius": 250, "log10_per_second": {"r²SCAN+rVV10": 11.4, "HSE06-D3(BJ)": 11.3, "rev-vdW-DF2": 11.5, "RPBE": null, "ωB97M-V": 10.5}, "spread_in_decades": 1.0}, {"celsius": 350, "log10_per_second": {"r²SCAN+rVV10": 11.4, "HSE06-D3(BJ)": 11.4, "rev-vdW-DF2": null, "RPBE": null, "ωB97M-V": 10.8}}]}]}, "notes": ["The potential also found a route to the products apart with no saddle, whose top it puts at +0.1 eV, so the gas may be able to leave without crossing this one.", "HSE06-D3(BJ)'s values are less sure, since the program warned of the surface before the step, the path's start, the saddle, the path's end and the surface after the step (dispersion reference change)."], "states": {"about": "All of these are r²SCAN+rVV10's, unless a key names another method. An atom's number is its place in the cell, and a bonded neighbour is any atom within about 1.3 times the sum of the covalent radii, which at a saddle can be a mere contact. Energies count from the surface before the step, with any arriving gas far away. An imaginary wavenumber is from DFT's curvature along a direction that the optimiser's model gave, so its size is a lower limit. Stiff vibrations are the harmonic ones above 1300 cm⁻¹, of the atoms around the reacting bonds alone. Atoms' moments are Hirshfeld's. A slab's gap and edges are those of the whole thin slab at its k-points, surface states and underside included, so they aren't the material's own. Where a molecule has no bound empty level, its LUMO is a state of its box. The dipole is the whole cell's, and is positive where its positive end is on top.", "in_order": [{"state": "the surface before the step", "is": "a minimum", "lengths_Å": {"Cl62–Co15": 2.32}, "bonded_neighbours_Å": {"Co15": "Cl63 2.32, Cl62 2.32, Cl44 2.35, Cl60 2.49, Cl45 2.49", "Cl62": "Co10 2.32, Co15 2.32"}, "bader_charges_e": {"Co15": 1.21, "Cl62": -0.6}, "moments_muB": {"cell": 72.0, "Co15": 2.64}, "gap_eV": {"r²SCAN+rVV10": 1.56, "HSE06-D3(BJ)": 3.9}, "band_edges_from_the_vacuum_eV": {"r²SCAN+rVV10": {"highest_filled": -6.66, "lowest_empty": -5.1}, "HSE06-D3(BJ)": {"highest_filled": -7.62, "lowest_empty": -3.72}}, "dipole_e_Å": 0.01}, {"state": "the arriving gas", "is": "a molecule of C₂HO₂F₃", "lengths_Å": {"H73–O74": 0.97}, "stiff_vibrations_per_cm": [1405, 1850, 3724], "bonded_neighbours_Å": {"H73": "O74 0.97", "O74": "H73 0.97, C75 1.34", "O80": "C75 1.19"}, "bader_charges_e": {"H73": 0.61, "O74": -1.14, "O80": -1.18}, "homo_lumo_gap_eV": {"r²SCAN+rVV10": 5.75, "HSE06-D3(BJ)": 7.22}}, {"state": "the path's start", "is": "a minimum", "energy_eV": -0.87, "lengths_Å": {"O80–Co15": 2.09, "H73–Cl62": 2.04, "H73–O74": 1.0, "Cl62–Co15": 2.44}, "stiff_vibrations_per_cm": [1471, 1754, 3168], "bonded_neighbours_Å": {"Co15": "O80 2.09, Cl63 2.38, Cl44 2.43, Cl62 2.44, Cl45 2.47, Cl60 2.48", "Cl62": "Co10 2.35, Co15 2.44", "H73": "O74 1.00", "O74": "H73 1.00, C75 1.30", "O80": "C75 1.22, Co15 2.09"}, "bader_charges_e": {"Co15": 1.27, "Cl62": -0.63, "H73": 0.63, "O74": -1.18, "O80": -1.22, "sum over the atoms from the gas": 0.0}, "moments_muB": {"cell": 72.0, "Co15": 2.64}, "gap_eV": {"r²SCAN+rVV10": 1.56, "HSE06-D3(BJ)": 3.9}, "dipole_e_Å": 0.1}, {"state": "the saddle", "is": "a saddle", "energy_eV": -0.02, "lengths_Å": {"O80–Co15": 2.03, "H73–Cl62": 1.36, "H73–O74": 1.53, "Cl62–Co15": 2.58}, "angles_deg": {"Cl62–Co15–O80": 86, "O74–H73–Cl62": 159, "Co15–Cl62–H73": 85}, "imaginary_wavenumber_per_cm": 75, "stiff_vibrations_per_cm": [1414, 1608, 1979], "bonded_neighbours_Å": {"Co15": "O80 2.03, Cl63 2.33, Cl45 2.43, Cl44 2.47, Cl60 2.56, Cl62 2.58", "Cl62": "H73 1.36, Co15 2.58", "H73": "Cl62 1.36", "O74": "C75 1.28, Co10 2.09", "O80": "C75 1.24, Co15 2.03"}, "bader_charges_e": {"Co15": 1.27, "Cl62": -0.43, "H73": 0.43, "O74": -1.23, "O80": -1.21}, "moments_muB": {"cell": 72.0, "Co15": 2.63}, "gap_eV": {"r²SCAN+rVV10": 1.52, "HSE06-D3(BJ)": 3.84}, "dipole_e_Å": -0.09, "other_bonds_since_the_reactants": "Co10–O74 formed, and Co10–Cl62 parted"}, {"state": "the path's end", "is": "a minimum", "energy_eV": -0.1, "lengths_Å": {"O80–Co15": 1.97, "H73–Cl62": 1.29, "H73–O74": 2.83, "Cl62–Co15": 2.78}, "stiff_vibrations_per_cm": [1450, 1650, 2887], "bonded_neighbours_Å": {"Co15": "O80 1.97, Cl63 2.33, Cl45 2.41, Cl44 2.47, Cl60 2.51", "Cl62": "H73 1.29", "H73": "Cl62 1.29", "O74": "C75 1.25, Co10 1.97", "O80": "C75 1.25, Co15 1.97"}, "bader_charges_e": {"Co15": 1.27, "Cl62": -0.28, "H73": 0.34, "O74": -1.24, "O80": -1.23}, "moments_muB": {"cell": 72.0, "Co15": 2.63}, "gap_eV": {"r²SCAN+rVV10": 1.48, "HSE06-D3(BJ)": 3.86}, "dipole_e_Å": -0.15, "other_bonds_since_the_reactants": "Co10–O74 formed"}, {"state": "the surface after the step", "is": "a minimum", "lengths_Å": {"O80–Co15": 1.93}, "stiff_vibrations_per_cm": [1467, 1667], "bonded_neighbours_Å": {"Co15": "O80 1.93, Cl63 2.32, Cl45 2.36, Cl44 2.37, Cl60 2.59", "O74": "C75 1.25, Co10 1.93", "O80": "C75 1.25, Co15 1.93"}, "bader_charges_e": {"Co15": 1.27, "O74": -1.24, "O80": -1.23}, "moments_muB": {"cell": 72.0, "Co15": 2.63}, "gap_eV": {"r²SCAN+rVV10": 1.46, "HSE06-D3(BJ)": 3.88}, "band_edges_from_the_vacuum_eV": {"r²SCAN+rVV10": {"highest_filled": -6.83, "lowest_empty": -5.37}, "HSE06-D3(BJ)": {"highest_filled": -7.93, "lowest_empty": -4.05}}, "dipole_e_Å": -0.21, "other_bonds_since_the_reactants": "Co10–O74 formed"}, {"state": "the leaving gas", "is": "a molecule of HCl", "lengths_Å": {"H73–Cl62": 1.28}, "stiff_vibrations_per_cm": [2970], "bonded_neighbours_Å": {"Cl62": "H73 1.28", "H73": "Cl62 1.28"}, "bader_charges_e": {"Cl62": -0.29, "H73": 0.29}, "homo_lumo_gap_eV": {"r²SCAN+rVV10": 7.77, "HSE06-D3(BJ)": 8.29}}]}, "structures": {"about": "Positions in Å of the reacting groups and the atoms that hold them, with the vacuum along +z. The minima and saddles are r²SCAN+rVV10's. The slab is periodic in its plane, so two bonded atoms may be printed a cell apart.", "the path's start": "Co10 17.54 11.91 13.61; Co15 14.62 9.83 13.86; Cl44 14.71 9.72 11.43; Cl45 14.01 7.44 13.76; Cl60 17.07 9.51 13.78; Cl62 15.24 12.19 13.96; Cl63 12.27 10.17 14.05; H73 14.57 12.01 15.88; O74 14.35 11.69 16.80; C75 14.46 10.40 16.85; C76 14.27 9.86 18.28; F77 13.17 10.37 18.83; F78 15.32 10.21 19.03; F79 14.18 8.54 18.28; O80 14.69 9.63 15.93", "the saddle": "Co10 17.81 11.72 13.89; Co15 14.59 9.76 13.92; Cl44 14.69 9.70 11.46; Cl45 14.07 7.38 13.80; Cl60 17.10 9.36 13.70; Cl62 14.84 12.31 13.74; Cl63 12.29 10.05 14.19; H73 15.68 12.19 14.80; O74 16.76 11.60 15.70; C75 16.13 10.65 16.29; C76 16.65 10.34 17.71; F77 16.62 11.45 18.47; F78 17.92 9.92 17.63; F79 15.92 9.40 18.31; O80 15.19 9.99 15.85", "the path's end": "Co10 17.73 11.69 13.97; Co15 14.66 9.65 13.98; Cl44 14.72 9.70 11.51; Cl45 14.08 7.32 13.82; Cl60 17.12 9.27 13.71; Cl62 15.07 12.37 13.61; Cl63 12.37 10.04 14.20; H73 14.90 12.90 14.76; O74 17.06 11.39 15.80; C75 16.14 10.74 16.34; C76 16.16 10.77 17.89; F77 15.86 12.01 18.31; F78 17.38 10.46 18.35; F79 15.28 9.93 18.42; O80 15.19 10.11 15.82"}, "notes_on_the_results": {"doubts": ["This path leaves the surface 0.12 eV above its lowest form, so its reaction energy, and any rise to its products, overstate what the exchange has to cost."]}, "run_times": ["search for a molecule's low forms with the learned potential OrbMol-v2, 2 runs (2 to 8 atoms): 9 to 22 s each on 8 vCPUs (AMD EPYC).", "search for the step's paths with the learned potential PET-MAD and D3(BJ) (80 atoms): 1,330 s on 16 vCPUs (Intel Xeon).", "r²SCAN+rVV10 relaxation, with the learned potential PET-MAD choosing the steps, 12 runs (72 to 80 atoms): 333 to 1,741 s each on 16 vCPUs (AMD EPYC, AMD EPYC 9755, Intel Xeon, Intel Xeon 6975P-C, Intel Xeon Platinum 8488C).", "r²SCAN+rVV10 single point, with a search for lower electronic states, 15 runs (72 to 80 atoms): 234 to 761 s each on 16 vCPUs (AMD EPYC, AMD EPYC 9755, Intel Xeon, Intel Xeon 6975P-C, Intel Xeon Platinum 8488C).", "r²SCAN+rVV10 relaxation of a molecule in the DFT code, with the learned potential PET-MAD choosing the steps, 3 runs (2 to 8 atoms): 12 to 24 s each on 8 vCPUs (AMD EPYC, AMD EPYC 9755).", "r²SCAN+rVV10 single point of a molecule in the DFT code, with a search for lower electronic states, 5 runs (2 to 8 atoms): 19 to 38 s each on 8 vCPUs (AMD EPYC, AMD EPYC 9755).", "r²SCAN+rVV10 search for saddles and their ends in the DFT code, with the learned potential PET-MAD choosing the steps (80 atoms): 6,747 s on 16 vCPUs (Intel Xeon).", "rev-vdW-DF2 single point of a molecule in the DFT code, with a search for lower electronic states, 4 runs (2 to 8 atoms): 13 to 27 s each on 8 vCPUs (AMD EPYC, Intel Xeon).", "RPBE single point of a molecule in the DFT code, with a search for lower electronic states, 4 runs (2 to 8 atoms): 6 to 14 s each on 8 vCPUs (AMD EPYC).", "HSE06-D3(BJ) single point of a molecule in the DFT code, with a search for lower electronic states, 3 runs (2 to 8 atoms): 16 to 32 s each on 8 vCPUs (AMD EPYC, Intel Xeon).", "ωB97M-V single point of a molecule in the DFT code, with a search for lower electronic states, 3 runs (2 to 8 atoms): 59 to 66 s each on 8 vCPUs (AMD EPYC, Intel Xeon).", "rev-vdW-DF2 single point, with a search for lower electronic states, 2 runs (72 to 78 atoms): 100 to 419 s each on 16 vCPUs (AMD EPYC, AMD EPYC 9755).", "RPBE single point, with a search for lower electronic states, 2 runs (72 to 78 atoms): 73 to 176 s each on 16 vCPUs (AMD EPYC, Intel Xeon 6975P-C).", "HSE06-D3(BJ) single point, with a search for lower electronic states, 2 runs (72 to 78 atoms): 38 to 49 s each on one H100.", "ωB97M-V single point, with a search for lower electronic states (72 atoms): 124 s on one H200.", "rev-vdW-DF2 single points on 4 structures in the DFT code, with a search for lower electronic states (80 atoms): 1,515 s on 16 vCPUs (Intel Xeon Platinum 8488C).", "RPBE single points on 4 structures in the DFT code, with a search for lower electronic states (80 atoms): 634 s on 16 vCPUs (Intel Xeon 6975P-C).", "HSE06-D3(BJ) single points on 4 structures in the DFT code, with a search for lower electronic states (80 atoms): 241 s on one H100.", "ωB97M-V single points on 4 structures in the DFT code, with a search for lower electronic states (80 atoms): 559 s on one H100.", "r²SCAN+rVV10 force constants by finite differences in the DFT code, 5 runs (72 to 80 atoms): 2,060 to 6,285 s each on 16 vCPUs (AMD EPYC 9755, Intel Xeon 6975P-C, Intel Xeon Platinum 8488C).", "r²SCAN+rVV10 force constants by finite differences in the DFT code, 2 runs (2 to 8 atoms): 21 to 210 s each on 8 vCPUs (AMD EPYC).", "search for bound states with the learned potential PET-MAD and D3(BJ) (80 atoms): 151 s on 16 vCPUs (Intel Xeon).", "search for low forms with the learned potential PET-MAD and D3(BJ) (78 atoms): 770 s on 16 vCPUs (AMD EPYC).", "anneals by molecular dynamics, and relaxations with a learned potential, and not DFT (78 atoms): 91 s on one shared H100.", "ωB97M-V single point, with a search for lower electronic states (78 atoms): 143 s on one H100.", "r²SCAN+rVV10 relaxation of a molecule in the DFT code, with the learned potential OrbMol-v2 choosing the steps, 2 runs (2 to 8 atoms): 13 to 20 s each on 16 vCPUs (AMD EPYC).", "HSE06-D3(BJ) single point of a molecule in the DFT code, with a search for lower electronic states (8 atoms): 15 s on one H200.", "ωB97M-V single point of a molecule in the DFT code, with a search for lower electronic states (8 atoms): 19 s on one H200."]}